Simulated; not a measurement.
{"formula": "Sc3FeIn3Ge2", "space_group": "P-62m", "property": "Bader charges", "method": {"name": "r²SCAN, with Bader's analysis of the density", "program": "our DFT code", "known_error": "In our tests on over 100 crystals, our DFT code's and VASP's mean charges of an element differed by 0.01 e in the median, and by about 0.3 e at most, in perchlorates, where our DFT code's match a calculation with all the electrons."}, "notes": ["A Bader charge is not an oxidation state: in a salt it's usually smaller, and in an alloy it also counts how the atoms share the space.", "Our own script averages the atoms' charges, and gives any maximum of the density on a bond between two like atoms of a non-metal or metalloid to those atoms.", "Electrons between the atoms, as in an electride, count as an atom's unless the density has a maximum there.", "The remaining notes are on the crystal's structure and ground state.", "r²SCAN puts the magnetic metals Cr, Fe and Co too low in energy beside many of their compounds, so one that has been made can seem unstable, most of all where that element is among its competing phases.", "r²SCAN can give a metal moments that are too large, or that the real one lacks, and can choose the wrong order."], "values": {"mean_charges_e": {"Sc": 1.49, "Fe": -0.75, "In": -0.21, "Ge": -1.55}, "mean_basin_volumes_Å3": {"Sc": 12.5, "Fe": 17.7, "In": 22.3, "Ge": 27.3}}, "structure": {"cell": {"a": 7.116, "c": 4.03}, "sites": [["Sc", "3f", 0.4012, 0, 0], ["Fe", "1a", 0, 0, 0], ["In", "3g", 0.7529, 0, 0.5], ["Ge", "2d", "1/3", "2/3", 0.5]], "relaxed_in": "r²SCAN", "starting_structure": "a calculated one from the Alexandria database"}, "ground_state": {"method": "r²SCAN", "program": "our DFT code", "energy_above_hull_meV_per_atom": 117, "magnetic_order": "antiferromagnetic"}, "run_times": {"this_property": ["Our DFT code, r²SCAN single point with Bader charges (18 atoms, 245 k-points, spin-polarised): 76 s on 16 vCPUs (AMD EPYC)."]}}